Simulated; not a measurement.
{"formula": "K2AgSb3O9", "space_group": "Pn-3", "property": "point defect", "of": {"defect": "Cr on Sb's site"}, "method": {"name": "HSE06 supercell at one k-point, with the atoms held where r²SCAN left them after a search in PBEsol, and corrected for its size, with a higher spin's energy counted from its closed shell's by a second code", "program": "VASP 6.6.1, with our DFT code for the band gap and the permittivities, our DFT code for the energy of a higher spin against its closed shell, and pydefect 0.10.1 for the correction", "known_error": "Twelve levels of V to Ni in five semiconductors, none an oxide or halide, lay 0.2 eV too near the valence band on average and up to 0.75. None of those checks against measurement had a state whose energy was counted from its closed shell's by a second code, as one is here."}, "notes": ["Where Cr has a partly filled d or f shell, its levels are less sure, since its structures and spins come from semilocal functionals, and a hybrid too can misplace such a shell.", "Only the nearest neighbours are listed, so longer bonds may be left out.", "The remaining notes are on the crystal's structure and ground state.", "r²SCAN puts Cu's and Ag's filled d levels too high, so such a compound's gap is typically 0.8 to 1.5 eV too narrow, and can close.", "With spin–orbit coupling a gap in r²SCAN is usually too narrow, so it needn't be nearer the real one than the gap without."], "caution": "Some of these results are doubtful; see the notes after them.", "values": {"host_band_gap_eV": 2.92, "stable_charges": [1, 0, -1, -2], "transition_levels": [{"charges": "+1/0", "above_valence_band_eV": 0.22, "below_conduction_band_eV": 2.7}, {"charges": "0/-1", "above_valence_band_eV": 0.91, "below_conduction_band_eV": 2.0}, {"charges": "-1/-2", "above_valence_band_eV": 2.25, "below_conduction_band_eV": 0.67}]}, "structure": {"origin_choice": 2, "cell": {"a": 9.528}, "sites": [["K", "8e", 0.3976, 0.3976, 0.3976], ["Ag", "4b", 0, 0, 0], ["Sb", "12g", 0.0912, 0.75, 0.25], ["O", "12f", 0.612, 0.25, 0.25], ["O", "24h", 0.0393, 0.0897, 0.7506]], "relaxed_in": "r²SCAN", "starting_structure": "a guess, made by putting other elements into another crystal's structure, and relaxing or resizing it with learned potentials"}, "ground_state": {"method": "r²SCAN", "program": "our DFT code", "energy_above_hull_meV_per_atom": 0, "magnetic_order": "none"}, "notes_on_the_results": {"notes": ["Charges from +1 to −3 were calculated, in a supercell of 60 atoms whose images lie 9.5 Å apart. There, at one mean-value k-point, away from Γ, VASP relaxed 26 defect structures with PBEsol, and then, with r²SCAN, the best at each charge that the defect held. A relaxation stops, often at its first step in the second functional, once it is predicted to gain under 4 meV more in the first or 8 meV in the second, and that gain is counted. One that runs out of steps may have up to 50 meV left. The size correction (after Kumagai and Oba) uses a static permittivity of 9.4.", "VASP then ran HSE06 on five of the defect's structures and on the perfect cell, with the atoms held. Those are the states that were stable in r²SCAN or might become so, with any other spin that lay lowest in PBEsol but that neither of the two could hold, and the hybrid hasn't tested any other charge. The valence-band top is the perfect cell's highest level, moved by r²SCAN's step from its k-point to the true top, and the gap of 2.9 eV is HSE06's by our DFT code. These values leave out spin–orbit coupling, which narrows the ground state's gap by 0.10 eV.", "As the Fermi level rises through the gap, the defect's charge goes from +1 to 0, then −1, then −2. (+1/0) lies 0.22 eV above the valence-band top and 2.70 eV below the conduction-band bottom. (0/−1) lies 0.91 eV above the valence-band top and 2.00 eV below the conduction-band bottom. (−1/−2) lies 2.25 eV above the valence-band top and 0.67 eV below the conduction-band bottom.", "Counting from the valence-band top, the study from r²SCAN's energies, in the same gap, has (+1/0) at 0.85 eV; (0/−1) at 1.62 eV; (−1/−2) at 2.64 eV. That study's figures are by VASP.", "At a charge of +1, with two unpaired electrons and 48% of the atoms' spin on one Cr, it has 6 O at 1.80 to 2.05 Å, where Sb had 6 O at 1.97 to 2.01 Å. At a charge of 0, with one unpaired electron and 75% of the atoms' spin on one Cr, it has 6 O at 1.87 to 1.93 Å, where Sb had 6 O at 1.97 to 2.01 Å. At a charge of −1, with two unpaired electrons and 91% of the atoms' spin on one Cr, it has 6 O at 1.90 to 1.97 Å, where Sb had 6 O at 1.97 to 2.01 Å. At a charge of −2, with three unpaired electrons and 96% of the atoms' spin on one Cr, it has 6 O at 2.00 Å, where Sb had 6 O at 1.97 to 2.01 Å.", "Where a closed shell's last filled and first empty orbitals lay close in energy and were at least partly localised, our DFT code relaxed it in r²SCAN both without spin and as a triplet. For the charge of +1, where they lay 0.66 eV apart, the triplet lies 0.08 eV higher than the closed shell. So the spin at +1 is unsure in r²SCAN. Our DFT code then ran HSE06 on both spins, each held at its own structure in r²SCAN. The higher spin's energy is VASP's for the closed shell plus our DFT code's difference, and its atoms' spins are our DFT code's, by Hirshfeld's partition. In HSE06 the triplet at +1 is 0.12 eV lower than the closed shell, and takes its place. That is too near for HSE06 to settle the spin. At the closed shell's structure instead, the triplet lies 0.13 eV higher than the closed shell. No state with opposed spins and no net moment was sought.", "In HSE06 some of the charge is in a band at a charge of −3, so that state is left out.", "At a charge of +1, HSE06 leaves a force of 1.1 eV/Å, net of any in the perfect cell, on an atom, so that state might gain up to some tenths of an eV by relaxing.", "In the study in r²SCAN, the last hole at a charge of +1 is bound hardly more deeply, if at all, than one that traps itself in the perfect crystal, which gains 0.88 eV with its self-interaction avoided. So it may belong or pass to the host, and that charge may not be stable. HSE06 often makes so wide a gap too narrow, by a few tenths of an eV or, in the widest, by over 2 eV, so levels may lie further from one edge or both than is given, and one just inside the true gap may be missed.", "The remaining notes are on the crystal's structure and ground state.", "The ground state's band edges weren't searched for again with spin–orbit coupling, so its gap with that may be too wide."]}, "run_times": {"this_property": ["Our DFT code, r²SCAN single point (60 atoms, 3×3×3 k-mesh): 11 s on 16 vCPUs (Intel Xeon).", "Our DFT code, HSE06 single point (60 atoms, 2×2×2 k-mesh): 3.0 min on 32 vCPUs (Intel Xeon).", "Our DFT code, r²SCAN single point with band energies (60 atoms, 3×3×3 k-mesh, bands at 4 k-points): 13 s on 16 vCPUs (Intel Xeon).", "Our DFT code, r²SCAN DFPT Γ-point phonons, permittivity and Born charges with their ground state (60 atoms, 3×3×3 k-mesh, further k-points of its own for the field's response): 6.6 min on 16 vCPUs (Intel Xeon).", "pydefect, finite-size charge corrections, 36 runs: 2 to 3 s each on 4 vCPUs, summing to 85 s.", "Our DFT code, r²SCAN relaxation of a supercell's atoms, to compare its spins, 2 runs (60 atoms, 1 k-point): 44 s (3 steps) and 8.5 min (spin-polarised, 10 steps) on 4 vCPUs (Intel Xeon).", "Our DFT code, HSE06 single point of a supercell, to compare its spins, 3 runs (60 atoms, 1 k-point): from 2.0 min to 17 min (spin-polarised) on 4 vCPUs (Intel Xeon), summing to 25 min.", "Its runs, timed or not, include those on the perfect crystal, and the semilocal search for the defect's structures."]}}